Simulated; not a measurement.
{"formula": "CeRhSi3", "space_group": "I4mm", "property": "electric field gradients and quadrupole couplings", "method": {"name": "r²SCAN", "program": "dft", "known_error": "In our tests on 74 crystals, none a known magnet or with a U, 83 quadrupole couplings lay typically 10% from the measured ones, but small ones can be far off, and in four salts with nearly degenerate d orbitals Fe's Mössbauer splittings were mostly 1.6 to 3 times too large."}, "notes": ["The gradients are for atoms at rest. Vzz is the tensor's principal value of largest size. A site's number counts its element's sites in the structure's order.", "Spin–orbit coupling is left out, which can move the gradients at and beside Ce. In our tests it moved some heavy elements' by next to nothing, and Bi's in Bi₂Se₃ by over half.", "The gradients are those of the magnetic state, whose order, uneven filling of the orbitals or slight distortion can give a site a gradient or an asymmetry that the structure's symmetry forbids. Where it makes a site's atoms differ, the largest is given.", "The remaining notes are on the crystal's structure and ground state.", "r²SCAN leaves the 4f electron of trivalent Ce at the Fermi level, which can make an insulator a metal. A partly filled 4f shell has several states in r²SCAN, and a calculation can end in one that is up to 0.1 eV per atom above the lowest.", "r²SCAN can give a metal moments that are too large, or that the real one lacks, and can choose the wrong order."], "caution": "Some of these results are doubtful; see the notes after them.", "structure": {"cell": {"a": 4.223, "c": 9.807}, "sites": [["Ce", "2a", 0, 0, 0], ["Rh", "2a", 0, 0, 0.3429], ["Si", "2a", 0, 0, 0.5841], ["Si", "4b", 0, 0.5, 0.2346]], "relaxed_in": "r²SCAN", "starting_structure": "a calculated one from the Materials Project"}, "values": {"sites": {"Ce": {"Vzz_1e21_V_per_m2": null}, "Rh": {"Vzz_1e21_V_per_m2": -3.35, "asymmetry": 0.03, "Vzz_axis": "along c (towards a neighbouring Si)"}, "Si1": {"Vzz_1e21_V_per_m2": -2.93, "asymmetry": 0.0}, "Si2": {"Vzz_1e21_V_per_m2": 5.58, "asymmetry": 0.01}}}, "ground_state": {"method": "r²SCAN", "program": "dft", "energy_above_hull_meV_per_atom": 0, "magnetic_order": "antiferromagnetic"}, "notes_on_the_results": {"notes": ["In 10²¹ V/m², Vzz comes out as +3.12 (asymmetry 0.02) at Ce. That isn't given as a value, since the f shell may be partly filled, and this calculation can't be relied on for which of its orbitals are filled.", "At Rh, a coarser mesh of k-points changes the gradient by 12%.", "By Löwdin's projections, Rh's d orbitals hold 8.39 electrons, and dxy + dx²−y² − (dxz + dyz)/2 − dz² is −0.03, with z along the axis of Vzz. These counts move charge from anions to cations, so they compare only between sites with like neighbours, and to about 0.03 electron. A positive imbalance makes Vzz more positive, but uneven p orbitals, which aren't counted, often outweigh it.", "At Si1 and Si2, a coarser mesh of k-points may change the gradient by up to a quarter, or by 0.04 × 10²¹ V/m² where it is small."]}, "run_times": {"this_property": ["r²SCAN single point with electric field gradients, 2 runs (10 atoms, spin-polarised): 11 min (2,304 k-points) and 13 min (1,152 k-points) on 16 vCPUs (AMD EPYC).", "r²SCAN single point (10 atoms, 576 k-points, spin-polarised): 2.8 min on 16 vCPUs (AMD EPYC).", "Together these used 7.0 vCPU-hours."]}}